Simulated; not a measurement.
{"formula": "CsCuInP6O18", "space_group": "P-1", "property": "relaxed structure and formation energy", "method": {"name": "r²SCAN+U (U = 3 eV on Cu)", "program": "dft", "known_error": "On oxides, oxysalts and halides of mono- and divalent Cu in our tests, each left out of the fit of its elements' energies, it missed measured formation enthalpies by 0.02 eV per atom on average. Its competing phases and elements may have used any of our builds. Put on one zero, their energies agreed within 0.13 meV per atom in nine of ten, but about one magnetic run in fifty ended in another state."}, "notes": ["The hull is built from a list of measured and predicted phases of these elements, in the same method. Most of those were relaxed by a learned potential and then loosely by DFT, which in a few left the potential's cell as it was.", "The energies of the metals with a U, and of O₂, F₂ and Cl₂, each have a shift that is fitted to measured formation enthalpies.", "A label such as P1 counts that element's sites, in the structure's order.", "In our tests on ten oxides and oxychlorides of divalent Cu, the gap in r²SCAN with a U missed measured ones by 0.4 eV on average, and was from 1.0 too narrow to 0.4 too wide.", "r²SCAN+U can choose the wrong magnetic order, or give one to a crystal that really has none."], "caution": "Some of these results are doubtful; see the notes after them.", "values": {"formation_energy_eV_per_atom": -2.313, "energy_above_hull_meV_per_atom": 0, "band_gap_eV": 2.8, "gap_is_direct": false, "least_direct_gap_eV": 2.83, "density_g_per_cm3": 3.29, "volume_Å3_per_atom": 14.69, "magnetic_order": "ferromagnetic", "kind_of_order_is_decided_in_this_method": false, "net_moment_μB_per_formula_unit": 1.0, "dimensions_of_bonding": 3, "is_polar": false, "nearest_neighbours_Å": {"P–O": 1.47, "Cu–O": 1.94, "In–O": 2.14, "Cs–O": 3.0}, "neighbours": {"Cs": "8 O at 3.00 to 3.72 Å [2 more O at 3.98 Å]", "Cu": "6 O (2 at 1.94, 2 at 2.03 and 2 at 2.35 Å) [CuO₆ octahedron, uneven bonds]", "In": "6 O at 2.14 Å [InO₆ octahedron]", "P1, P2 and P3": "4 O at 1.47 to 1.60 Å", "O1, O5 and O7": "2 P at 1.57 to 1.60 Å (133 to 140° apart)", "O2 and O9": "1 P at 1.50 to 1.51 Å, 1 In at 2.14 Å (P–O–In 128 to 130°) and 1 Cs at 3.35 to 3.72 Å", "O3": "1 P at 1.49 Å, 1 Cu at 2.03 Å (P–O–Cu 134°) and 1 Cs at 3.51 Å", "O4": "1 P at 1.49 Å and 1 In at 2.14 Å (P–O–In 134°)", "O6": "1 P at 1.49 Å and 1 Cu at 1.94 Å (P–O–Cu 128°)", "O8": "1 P at 1.47 Å, 1 Cu at 2.35 Å (P–O–Cu 121°) and 1 Cs at 3.00 Å"}, "shortest_distances_of_other_pairs_Å": {"Cs–P": 4.01}, "lowest_mixture_of_other_formulas": [{"formula": "InP3O9", "space_group": "Cc", "share_of_atoms": 0.481, "formation_energy_eV_per_atom": -2.371, "structure_is_from": "the Materials Project"}, {"formula": "CuP2O6", "space_group": "C2/c", "share_of_atoms": 0.333, "formation_energy_eV_per_atom": -2.081, "structure_is_from": "the Materials Project"}, {"formula": "CsPO3", "space_group": "P2_1/c", "share_of_atoms": 0.185, "formation_energy_eV_per_atom": -2.541, "structure_is_from": "the Materials Project"}], "energy_above_that_mixture_meV_per_atom": -7}, "structure": {"cell": {"a": 5.154, "b": 8.877, "c": 9.377, "alpha": 86.7, "beta": 74.31, "gamma": 73.75}, "sites": [["Cs", "1a", 0, 0, 0], ["Cu", "1e", 0.5, 0.5, 0], ["In", "1f", 0.5, 0, 0.5], ["P", "2i", 0.0582, 0.5418, 0.8008], ["P", "2i", 0.1005, 0.7572, 0.5447], ["P", "2i", 0.4998, 0.244, 0.7504], ["O", "2i", 0.1685, 0.6061, 0.6389], ["O", "2i", 0.1777, 0.8888, 0.6019], ["O", "2i", 0.181, 0.5994, 0.9065], ["O", "2i", 0.1926, 0.2084, 0.4686], ["O", "2i", 0.1944, 0.3587, 0.7643], ["O", "2i", 0.2514, 0.4264, 0.1663], ["O", "2i", 0.3156, 0.6892, 0.3914], ["O", "2i", 0.4035, 0.7435, 0.1177], ["O", "2i", 0.4828, 0.0851, 0.7119]], "relaxed_in": "r²SCAN+U (U = 3 eV on Cu)", "before_relaxation": {"source": "a calculated one from the Materials Project", "space_group": "P1", "cell": {"a": 5.219, "b": 9.141, "c": 9.365, "alpha": 86.68, "beta": 74.61, "gamma": 74.03}, "sites": [["Cs", "1a", 0, 0, 0], ["Cu", "1a", 0.4935, 0.5203, 0.0232], ["In", "1a", 0.4937, 0.0218, 0.5214], ["P", "1a", 0.0562, 0.5624, 0.8179], ["P", "1a", 0.0885, 0.7841, 0.5666], ["P", "1a", 0.4907, 0.2666, 0.7758], ["P", "1a", 0.4949, 0.7764, 0.2699], ["P", "1a", 0.8971, 0.2587, 0.479], ["P", "1a", 0.9293, 0.4801, 0.2277], ["O", "1a", 0.1603, 0.6328, 0.657], ["O", "1a", 0.1752, 0.619, 0.9269], ["O", "1a", 0.1753, 0.9094, 0.6244], ["O", "1a", 0.1934, 0.2231, 0.4847], ["O", "1a", 0.1993, 0.3854, 0.7745], ["O", "1a", 0.2363, 0.4547, 0.1953], ["O", "1a", 0.2837, 0.7212, 0.408], ["O", "1a", 0.416, 0.763, 0.1308], ["O", "1a", 0.4656, 0.1122, 0.7388], ["O", "1a", 0.5209, 0.9305, 0.3064], ["O", "1a", 0.5708, 0.2799, 0.9145], ["O", "1a", 0.7008, 0.3222, 0.6376], ["O", "1a", 0.7489, 0.5885, 0.8508], ["O", "1a", 0.7856, 0.6574, 0.2716], ["O", "1a", 0.7916, 0.8204, 0.5621], ["O", "1a", 0.8107, 0.4245, 0.1182], ["O", "1a", 0.8118, 0.1328, 0.4219], ["O", "1a", 0.825, 0.4098, 0.3886]]}}, "notes_on_the_results": {"notes": ["DFT reaches this structure both by itself and after a learned potential has taken the relaxation's first steps. No distortion of lower symmetry was looked for, except any that an order of spins or orbitals brings, so the crystal may be unstable against one.", "Another state ties with parallel spins, which are shown by convention.", "The lowest orders that were compared lie within 1 meV per magnetic atom of each other, so in this method the crystal would order only below about 10 K, if at all, unless other pairs of spins couple more strongly.", "The crystal's relaxation began in space group P1 with 27 atoms in the primitive cell, and ended within 0.03 Å of the higher symmetry of space group P-1.", "Through its 6 O, Cu shares corners with 6 P. Through its 6 O, In shares corners with 6 P. Through its 4 O, P1 shares corners with 2 Cu and 2 P (P–O–P 133 to 140°). Through its 4 O, P2 shares corners with 2 In and 2 P (P–O–P 137 to 140°). Through its 4 O, P3 shares corners with 1 Cu, 1 In and 2 P (P–O–P 133 to 137°). That count leaves out Cs.", "The formation energy is relative to bcc Cs, Cu's fitted energy, tetragonal In, black P (measured enthalpies usually start from red P or else from white P, which lies higher) and O₂'s fitted energy.", "Another structure of this formula, one from the Materials Project in space group P1, is level with the crystal, and has nearly the same volume.", "The magnetic order is undecided, since the lowest states are too close to rank with confidence.", "The gap depends on the order: in r²SCAN+U and on the same k-points, another state, with opposed spins and no net moment, has a gap that is 0.12 eV wider.", "Occupations of the d shells' natural orbitals, out of 1 for each spin, with U = 3 eV on Cu: Cu, majority 1.00 × 3, 0.99 × 2 and minority 1.00 × 3, 0.99, 0.23.", "The electrons with a U may settle in several states, and this is the lowest that a search found in this cell.", "The band gap is indirect, from the zone-boundary point k = (0, 0.5, −0.5) to the zone-boundary point k = (0.5, 0.5, 0). Both edges of the gap belong to the minority spin. The least direct gap within one spin lies at the zone-boundary point k = (0.5, 0, 0). Here k is in the reciprocal axes of the conventional cell."]}, "run_times": {"relaxation_and_ground_state": ["The learned potential PET-MAD, first guess at the structure, which DFT may not use (27 atoms): 17 s on 4 vCPUs (AMD EPYC).", "r²SCAN+U single point, 18 runs: from 8 s (27 atoms, 16 k-points, spin-polarised, light settings) to 39 s (27 atoms, 36 k-points, spin-polarised) on 16 vCPUs, summing to 6.8 min.", "r²SCAN+U search for the lowest filling of the orbitals, 3 runs (27 atoms, 12 k-points, spin-polarised, light settings): 19 to 41 s each on 4 vCPUs, summing to 96 s.", "r²SCAN+U relaxation, 7 runs (spin-polarised): from 40 s (27 atoms, 36 k-points, 8 steps) to 2.3 min (54 atoms, 18 k-points, 9 steps) on 16 vCPUs, summing to 8.4 min.", "r²SCAN+U single point with band energies, 3 runs (27 atoms, 120 k-points, spin-polarised): from 1.8 min (bands at 15 k-points) to 3.2 min (bands at 68 k-points) on 16 vCPUs (Intel Xeon), summing to 8.2 min.", "Together these used 6.3 vCPU-hours."]}}